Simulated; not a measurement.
{"formula": "Nb5MoMn4", "space_group": "P4/mmm", "property": "orbital make-up of the electronic states", "method": {"name": "r²SCAN, with Löwdin's projections of the states", "program": "our DFT code", "known_error": "In our tests on 61 crystals, our DFT code and VASP agreed within 0.05 eV on a centre and 1 point on a share nine times in ten, but another choice of orbitals often changes a share by 10 to 60% of itself, and typically moves a centre by 0.1 eV, or by 0.3 for an early metal's d and 0.7 for a metal's p."}, "notes": ["Our DFT code projects the states on free atoms' orbitals, made orthogonal by Löwdin's method, and our own script averages over energy, so counts and shares are approximate.", "A shell's centre is the mean energy of the middle 80% of its filled states, over all its element's atoms, and its marks are the means around their 10% and 90% points. Its count includes its share of the bonds, so a formally empty shell has one too.", "Energies are from the Fermi level, and states are counted down to −12 eV, or −17 for Nb 4d and Mo 4d. A shell may have gaps between its marks, so its centre is a mean and needn't be a level. Weight in a distant band can pull a mark far out, and the centre too.", "Densities of states are of both spins, and are converged to about 5%, except beside narrow peaks and in dips. Those at the Fermi level are averaged over about 0.1 eV, so beside a steep edge they take in its tail.", "The rest of the states lies in shells that aren't named, such as most elements' outer s, or in no orbital, as between the atoms. Most metals' empty p shells aren't projected on, so their neighbours' counts and shares take in part of that weight."], "values": {"filled_shells": {"Nb 4d": {"electrons_per_atom": 4.2, "centre_eV": -2.58, "lower_mark_eV": -4.2, "upper_mark_eV": -1.0}, "Mo 4d": {"electrons_per_atom": 5.3, "centre_eV": -2.17, "lower_mark_eV": -4.0, "upper_mark_eV": -0.5}, "Mn 3d": {"electrons_per_atom": 5.9, "centre_eV": -1.77, "lower_mark_eV": -3.4, "upper_mark_eV": -0.7}}, "states_at_the_fermi_level_per_eV_per_atom": 0.45, "mean_states_per_eV_per_atom_in_ranges_from_the_fermi_level": {"−1.5 to 0 eV": 1.26, "−0.3 to 0 eV": 0.67, "0 to 0.3 eV": 0.34, "0 to 1.5 eV": 1.06}, "shares_at_the_fermi_level_percent": {"Mn 3d": 39, "Nb 4d": 26, "Mo 4d": 19, "the rest": 16}, "states_at_the_fermi_level_per_eV_per_atom_of_its_element": {"Nb 4d": 0.23, "Mo 4d": 0.84, "Mn 3d": 0.44}}, "structure": {"cell": {"a": 3.086, "c": 15.474}, "sites": [["Nb", "1a", 0, 0, 0], ["Nb", "2g", 0, 0, 0.1964], ["Nb", "2g", 0, 0, 0.3935], ["Mo", "1d", 0.5, 0.5, 0.5], ["Mn", "2h", 0.5, 0.5, 0.0979], ["Mn", "2h", 0.5, 0.5, 0.2936]], "relaxed_in": "r²SCAN", "starting_structure": "a calculated one from the Alexandria database"}, "ground_state": {"method": "r²SCAN", "program": "our DFT code", "energy_above_hull_meV_per_atom": 87, "magnetic_order": "none"}, "notes_on_the_results": {"notes": ["Within 1.5 eV of the Fermi level the density of states, per eV and atom and averaged over about 0.1 eV, is highest (2.41) at +1.20 eV. Within 1.5 eV of the Fermi level it is lowest (0.32) at +0.30 eV."]}, "run_times": {"this_property": ["Our DFT code, r²SCAN single point with density of states (10 atoms, 432 k-points, 2,205-point k-mesh for the density of states): 16 s on 16 vCPUs (AMD EPYC)."]}}